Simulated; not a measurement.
{"property": "capture of carriers at a defect's level", "host": "hafnon, HfSiO₄", "formula": "HfSiO4", "space_group": "I4_1/amd", "defect": "vanadium (V, which isn't a vacancy) on a site of Hf", "symbol": "V_Hf", "level": "(+1/0)", "series": ["Capture at the levels of V_Hf in hafnon, HfSiO₄", "Capture at the (+1/0) level of V_Hf in hafnon, HfSiO₄, alone and with a neighbouring defect", "Capture at the (+1/0) level of defects on a site of Hf in hafnon, HfSiO₄", "Capture at the (+1/0) level of V on a cation's site, in several hosts"], "method": "Every value is calculated by DFT, and not measured, in our plane-wave PAW DFT code. Each is under its method's name: the screened hybrid HSE06; DD-r²SCAN, which is r²SCAN with a share of 1/ε∞ = 0.269 of unscreened exact exchange; the middle-range hybrid HISS; or plain r²SCAN, whose gap is too narrow. The cell has 180 sites, on r²SCAN's lattice, with one mean-value k-point and smooth cutoffs centred on 510 eV (HSE06 and HISS) and 540 eV (DD-r²SCAN and r²SCAN). Each charge's start came from a search of many sites, shapes and spins in r²SCAN and HSE06. HSE06 relaxed those starts. To find two states that a downhill path joins, one charge's structure is then given the other charge and relaxed. Each method relaxed both states at those spins, and followed each along the line through the minima, with closed shells kept unpolarised. Lower electronic states were searched for at both minima's structures, and not at the other points. The points take a looser SCF tolerance than the default, which moved a test's energy by under 0.2 meV. Where the carrier leaves its orbital on the defect, the difference of the two curves is extended as a straight line. Levels have Kumagai and Oba's correction (Phys. Rev. B 89, 195205), and count from that method's own band edges. The ions beyond the cell are added, as a second vibration that a point charge displaces, to the relaxation energies, Huang–Rhys factors, light, barriers and cross-sections. Cross-sections follow Alkauskas, Yan and Van de Walle (Phys. Rev. B 90, 075202), on each method's anharmonic curves. All take HSE06's electron–phonon coupling with the bands within 26 meV of the edge, uncorrected for the cell's charge, and a point charge's Sommerfeld factor at HSE06's harmonic mean mass. That analysis is by our own code. There is no spin–orbit coupling, dispersion term, vibrational entropy or narrowing of the gap by vibrations.", "lab_check": {"result": "This kind missed most of the marks that were set before it was compared with measurements. Only its levels passed. The figures are HSE06's, mostly for Si, Ge and GaN, and no gate oxide or silicon nitride was checked.", "levels": "Passed in HSE06 and DD-r²SCAN, and missed in the other two. 55 of 57 were found, and missed by 0.13 eV on average (10% of the gap), and by up to 0.67. DD-r²SCAN's missed by 0.13, HISS's by 0.18 and r²SCAN's by 0.28. Differences within a host missed by 0.14 eV, which is 90% of their mean size, though those over 0.2 eV had the right sign in 93% of pairs. The only three in oxides (Ga₂O₃ and ZnO) were all about 0.4 eV too shallow (34 to 71% of their depth). HSE06's gaps of GaN and AlN are 8% too narrow, and the other hybrids' 5 to 16% too wide. Oxides' gaps may be further off.", "relaxation_energies": "Missed. 20 were too large by 0.17 eV on average (53% of the measured mean), as an offset and not a factor, and the other hybrids' were larger still. In GaN about 0.07 eV of that comes from how the measured ones are defined. Changes within a host were good to 28%, and those over 0.1 eV had the right sign in 96% of pairs. Ten phonon energies were 37% too low, largely as they leave out the ions beyond the cell.", "light": "Missed. All 16 energies were too low, by 0.45 eV on average (17%; DD-r²SCAN's missed by 12% and HISS's by 11%) and by up to 1.3 in ZnO, though changes over 0.2 eV within a host all had the right sign. Ten widths in GaN were within 11% on average, but their order was unreliable.", "cross_sections": "Missed badly. 30 of 44 got a value. The 16 that release under three times their relaxation energy were off by a median factor of 10, and by up to 10⁵. The other 14 were off by a median factor of about 6,000, and by up to 10¹⁰ or more, nearly all too low, as were all 7 at attractive centres.", "barriers": "Missed. The cross-sections' own had a value for only 11, which missed by 0.02 eV on average, or as much as their size. Of the 16 classical barriers on the curves, 8 were under 0.1 eV, and the rest were 0.12 to 2.3 eV. So a high barrier or a small cross-section here doesn't show that the real capture is slow."}, "known_error": "A random sample, of 69 levels of 25 defects, was repeated in HSE06 in a cell about twice as large, at one k-point. In gaps over 2 eV the levels moved by 0.3% of the gap on average, the relaxation energies by 1.5% of their mean and the barriers by 5% of theirs. In narrower gaps those were 1.3%, 7% and 27%, the last mostly in a few cases. Cross-sections typically moved under twofold, but at worst by over 10⁵ (in Ge). By the later, fuller set of those repeats, about one in nine distances between the minima, and one in seven Huang–Rhys factors, moved by 10% or more. Searching 26 crossings in all coordinates changed their barriers by about 20% of their mean, and lowered 5 by over 0.1 eV. In a small cell, VASP's HSE06 repeated 172 sums of the two relaxation energies to 0.3% of their mean in the wider gaps, and to 0.5% in the narrower. In one more it ended in another electronic state, and was 55% higher. A barrier that rests on an extended curve is rough. Searching 47 defects again, with three times the random moves, found a state that was over 0.1 eV lower at 5 of their 154 stable charges (3%), all in oxides.", "definitions": "Q is the mass-weighted distance along the straight line from the higher charge's minimum (x = 0) to the lower's (x = 1). A charge's relaxation energy is its energy at the other's structure above its own minimum. Its phonon energy is from the cell's curvature along Q about that minimum, and its Huang–Rhys factor counts the phonons in its relaxation. A barrier on the curves is the least classical energy at which the two states meet, with the carrier at its band's edge. Tunnelling or a crossing off the line can make a real activation energy far lower, and a repulsive centre's field adds to it. Marcus's is (released − λ)²/4λ, for the mean relaxation energy λ, where the two are within twofold. A capture is inverted if it releases more than the final charge's relaxation energy. Light's energies are vertical ones, between the level and that band's edge. They're given where they lie in the gap and both charges keep the carrier on the defect, and don't show that it glows. A width is at half height, for a Gaussian. It takes one vibration along the line for all those in the cell, and so is narrower than they would give wherever soft and stiff ones both take part. A cross-section is for direct capture by many phonons alone, into one final structure, and is the coefficient over √(3kT/m), with the density-of-states mass. It leaves out capture through excited or hydrogen-like states, other vibrations, Auger capture and light, so a real one can be far larger. The carrier is taken to be in its band, though many oxides trap holes by themselves. A host's atom between the sites, with an empty site beside it, has sometimes just swung aside by about 1 Å, with its bonds whole. A small v is a vacancy.", "band_gap_eV": {"HSE06": 7.24, "DD-r²SCAN": 8.59, "HISS": 8.21, "r²SCAN": 5.99}, "level_above_valence_band_eV": {"HSE06": 1.14, "DD-r²SCAN": 1.4, "HISS": 1.06, "r²SCAN": 1.01}, "distance_between_the_minima_u½Å": {"HSE06": 1.7, "DD-r²SCAN": 1.78, "HISS": 1.73, "r²SCAN": 1.6}, "longest_move_of_an_atom_Å": {"HSE06": 0.1, "DD-r²SCAN": 0.11, "HISS": 0.11, "r²SCAN": 0.09}, "part_of_each_relaxation_energy_from_ions_beyond_the_cell_eV": 0.31, "states": [{"charge": 1, "net_spin_μB": 0, "structure_in_HSE06": "One V lies on an 8-fold site of Hf, with 8 O at 1.95 to 2.17 Å.", "relaxation_energy_eV": {"HSE06": 0.81, "DD-r²SCAN": 0.86, "HISS": 0.88, "r²SCAN": 0.72}, "phonon_energy_meV": {"HSE06": 39, "DD-r²SCAN": 39, "HISS": 41, "r²SCAN": 37}, "Huang_Rhys_factor": {"HSE06": 16.0, "DD-r²SCAN": 18.0, "HISS": 17.0, "r²SCAN": 15.0}}, {"charge": 0, "net_spin_μB": 1, "structure_in_HSE06": "One V lies on an 8-fold site of Hf, with 8 O at 2.04 to 2.17 Å.", "relaxation_energy_eV": {"HSE06": 0.87, "DD-r²SCAN": 0.93, "HISS": 0.95, "r²SCAN": 0.78}, "phonon_energy_meV": {"HSE06": 40, "DD-r²SCAN": 40, "HISS": 42, "r²SCAN": 40}, "Huang_Rhys_factor": {"HSE06": 17.0, "DD-r²SCAN": 19.0, "HISS": 18.0, "r²SCAN": 15.0}}], "electron_capture": {"reaction": "V_Hf(+1) + e⁻ → V_Hf(0)", "centre": "attractive", "energy_released_eV": {"HSE06": 6.1, "DD-r²SCAN": 7.18, "HISS": 7.15, "r²SCAN": 4.99}, "barrier_on_the_curves_eV": {"HSE06": "over 2.5", "DD-r²SCAN": "over 2.5", "HISS": "over 2.5", "r²SCAN": "over 2.5"}, "Marcus's_barrier_eV": {"HSE06": "over 2.5", "DD-r²SCAN": "over 2.5", "HISS": "over 2.5", "r²SCAN": "over 2.5"}, "emitted_light_eV": {"HSE06": 5.23, "DD-r²SCAN": 6.25, "HISS": 6.19, "r²SCAN": 4.2}, "its_width_at_0_K_eV": {"HSE06": 0.54, "DD-r²SCAN": 0.56, "HISS": 0.57, "r²SCAN": 0.52}, "absorbed_light_that_frees_the_carrier_eV": {"HSE06": 6.92, "DD-r²SCAN": 8.05, "HISS": 8.03, "r²SCAN": 5.71}, "doubts_on_the_cross_section": "In HSE06 the capture releases over three times its relaxation energy, where one vibration gives far too little, and other routes usually take over. An attractive centre often captures much faster through its hydrogen-like states.", "direct_multiphonon_cross_section_at_300_K_cm²": {"HSE06": "under 1e-24", "DD-r²SCAN": "under 1e-24", "HISS": "under 1e-24", "r²SCAN": "under 1e-24"}, "in_HSE06": {"coupling_eV_per_u½Å": 0.0065, "coupling_taken_at": "V_Hf(0)", "Sommerfeld_factor_at_300_K": 23.0}}, "hole_capture": {"reaction": "V_Hf(0) + h⁺ → V_Hf(+1)", "centre": "neutral", "energy_released_eV": {"HSE06": 1.14, "DD-r²SCAN": 1.4, "HISS": 1.06, "r²SCAN": 1.01}, "barrier_on_the_curves_eV": {"HSE06": 0.04, "DD-r²SCAN": 0.09, "HISS": 0.01, "r²SCAN": 0.03}, "Marcus's_barrier_eV": {"HSE06": 0.03, "DD-r²SCAN": 0.07, "HISS": 0.01, "r²SCAN": 0.02}, "emitted_light_eV": {"HSE06": 0.33, "DD-r²SCAN": 0.54, "HISS": 0.18, "r²SCAN": 0.28}, "absorbed_light_that_frees_the_carrier_eV": {"HSE06": 2.01, "DD-r²SCAN": 2.33, "HISS": 2.01, "r²SCAN": 1.79}, "direct_multiphonon_cross_section_at_300_K_cm²": {"HSE06": 1e-16, "DD-r²SCAN": 3.4e-17, "HISS": 1.7e-16, "r²SCAN": 1.1e-16}, "its_range_among_the_hybrids_in_decades": 0.7, "in_HSE06": {"coupling_eV_per_u½Å": 0.0038, "coupling_taken_at": "V_Hf(+1)", "Sommerfeld_factor_at_300_K": 1.0, "coefficient_at_300_K_cm³_per_s": 6.3e-10, "cross_section_cm²": {"150 K": 1.3e-16, "450 K": 9.4e-17}, "its_activation_energy_near_300_K_eV": -0.01}}, "agreement_between_methods": {"the_level_lies": {"in the gap's lower half": "HSE06, DD-r²SCAN, HISS and r²SCAN"}, "the_lower_barrier_on_the_curves_is": {"the hole's": "HSE06, DD-r²SCAN, HISS and r²SCAN"}, "the_electron's_capture_is": {"inverted": "HSE06, DD-r²SCAN, HISS and r²SCAN"}, "the_hole's_capture_is": {"inverted": "HSE06, DD-r²SCAN, HISS and r²SCAN"}, "range_of_λ_among_the_hybrids_as_percent_of_its_mean": 8}, "atoms_in_HSE06": {"orbital_that_takes_the_carrier": "By Löwdin's projections at x = 0.5 and one k-point, which can make like atoms differ, it has 76% on V1 (mostly d), and 0% on the half of the atoms that is furthest from the defect.", "bonds_and_near_distances_that_change_most_Å_from_+1_to_0": ["O1–Hf2 2.381 → 2.271", "Hf1–O2 2.381 → 2.271", "Hf3–O3 2.381 → 2.271", "Hf4–O4 2.381 → 2.271", "O1–V1 1.948 → 2.044", "O2–V1 1.948 → 2.044"], "columns": "atom | place at x = 0, in Å from the defect's middle | move to x = 1, in Å | moments at x = 0 and 1, in μB | Bader charges likewise", "nearest_atoms": ["V1 | 0.00 0.00 0.00 | 0.00 0.00 0.00 | 0.00 1.01 | 2.48 2.35", "O1 | 0.00 1.90 0.43 | 0.00 0.10 -0.01 | 0.00 0.01 | -1.39 -1.48", "O2 | -1.90 0.00 -0.43 | -0.10 0.00 0.01 | 0.00 0.01 | -1.39 -1.49", "O3 | 1.90 0.00 -0.43 | 0.10 0.00 0.01 | 0.00 0.01 | -1.39 -1.49", "O4 | 0.00 -1.90 0.43 | 0.00 -0.10 -0.01 | 0.00 0.01 | -1.39 -1.48", "O5 | 1.17 0.00 1.82 | 0.00 0.00 0.00 | 0.00 -0.02 | -1.43 -1.47", "O6 | -1.17 0.00 1.82 | -0.01 0.00 0.00 | 0.00 -0.02 | -1.43 -1.47", "O7 | 0.00 1.17 -1.82 | 0.00 0.00 0.00 | 0.00 -0.02 | -1.43 -1.47", "O8 | 0.00 -1.17 -1.82 | 0.00 0.00 0.00 | 0.00 -0.02 | -1.43 -1.47", "Hf1 | -3.29 0.00 1.51 | 0.02 0.00 -0.04 | 0.00 0.00 | 2.85 2.85", "Hf2 | 0.00 3.29 -1.51 | 0.00 -0.02 0.04 | 0.00 0.00 | 2.85 2.85", "Hf3 | 3.29 0.00 1.51 | -0.02 0.00 -0.04 | 0.00 0.00 | 2.85 2.85", "Hf4 | 0.00 -3.29 -1.51 | 0.00 0.02 0.04 | 0.00 0.00 | 2.85 2.85"]}, "curves_in_HSE06": {"columns": "x | Q in u½Å | the cell's energy in eV above its own minimum, of V_Hf(+1) | of V_Hf(0). Brackets mark a point that the curve leaves out, as one charge's electrons are changing their state there or before it, and a dash one that wasn't obtained.", "points": ["-2.14 | -3.66 | 2.622 | 5.994", "-1.60 | -2.73 | 1.415 | 4.012", "-1.07 | -1.82 | 0.609 | 2.483", "-0.52 | -0.89 | 0.144 | 1.333", "0.00 | 0.00 | 0.000 | 0.570", "0.25 | 0.43 | 0.032 | 0.320", "0.50 | 0.85 | 0.128 | 0.142", "0.75 | 1.28 | 0.287 | 0.035", "1.00 | 1.70 | 0.509 | 0.000", "1.50 | 2.55 | 1.139 | 0.141", "2.02 | 3.45 | 2.085 | 0.604", "2.55 | 4.35 | 3.338 | 1.407", "3.10 | 5.28 | 4.949 | 2.611"]}, "host_crystal": {"primitive_cell_Å": ["3.2906 3.2906 2.9854", "-3.2906 -3.2906 2.9854", "3.2906 -3.2906 -2.9854"], "supercell_matrix": [[3, 1, 1], [-1, 0, 2], [-2, -3, -2]], "nearest_image_Å": 13.7, "means_over_directions_in_r²SCAN": {"optical_permittivity": 3.72, "static_permittivity": 11.6, "mean_longitudinal_optical_phonon_meV": 95}, "masses_of_one_band_and_valley_in_HSE06": {"electron": {"density_of_states": 6.1, "harmonic_mean": 2.6}, "hole": {"density_of_states": 3.6, "harmonic_mean": 2.3}}}, "run_times": ["HSE06 relaxation and search for lower electronic states in our DFT code, 3 runs (180 atoms): 29 to 33 s each on one H100.", "HSE06 in our DFT code: both charges' relaxations, the points of both curves, and the searches for lower electronic states (180 atoms): 232 s on one H100.", "HSE06 relaxation of the perfect supercell, and band edges in the primitive cell, in our DFT code (180 atoms): 23 s on one H200.", "HSE06 electron–phonon couplings with the band edges in our DFT code (180 atoms): 263 s on one H100.", "DD-r²SCAN in our DFT code: both charges' relaxations, the points of both curves, and the searches for lower electronic states (180 atoms): 360 s on one H100.", "DD-r²SCAN relaxation of the perfect supercell, and band edges in the primitive cell, in our DFT code (180 atoms): 21 s on one H200.", "HISS in our DFT code: both charges' relaxations, the points of both curves, and the searches for lower electronic states (180 atoms): 288 s on one H100.", "HISS relaxation of the perfect supercell, and band edges in the primitive cell, in our DFT code (180 atoms): 57 s on one H200.", "r²SCAN in our DFT code: both charges' relaxations, the points of both curves, and the searches for lower electronic states (180 atoms): 1,327 s on 32 vCPUs (AMD EPYC 9755).", "r²SCAN relaxation of the perfect supercell, and band edges in the primitive cell, in our DFT code (180 atoms): 29 s on 32 vCPUs (AMD EPYC)."]}